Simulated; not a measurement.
{"formula": "SrTa2O6", "space_group": "Pnma", "property": "surface energy and band edges", "of": {"face": "(2 0 1)", "termination": "2 O, with SrO2 at 0.18 Å beneath it as cut"}, "method": {"name": "r²SCAN on a slab, with HSE06 for the band edges that are marked so", "program": "dft", "known_error": "In our tests on ten faces, ionisation energies were on average 0.4 eV off in HSE06 and 0.8 in r²SCAN, and up to 1.1 and 1.7 too low (MgO), and seven faces' affinities 0.3 and 0.4 eV off on average, and up to 0.9 and 1.2; the surface energy is untested."}, "notes": ["Those differ slightly, which adds to the error of any difference between the runs, and can by itself fail a check.", "The band edges are the crystal's own, and leave out the face's states in the gap.", "The cut breaks 8.3 Sr–O (2.54 to 2.66 Å) and 6.6 Ta–O (2.02 to 2.13 Å) bonds per nm², for the two new faces together.", "The slab is bare and stoichiometric. A learned potential (PET-OMat) chose its cut and starting positions, from which r²SCAN relaxed it, with its middle held. A reconstruction may have been missed.", "The values leave out spin–orbit coupling.", "The remaining notes are on the crystal's structure and ground state.", "In a wide-gap oxide of Ti, V, Nb, Ta, Mo or W, the gap in r²SCAN is typically 0 to 15% below the measured edge of absorption, by our tests."], "values": {"surface_energy_J_per_m2": 0.98, "ionisation_energy_eV": 6.48, "electron_affinity_eV": 2.65, "ionisation_energy_hse06_eV": 7.21, "electron_affinity_hse06_eV": 2.35, "gap_at_face_eV": 3.32, "filled_surface_states_above_valence_top_eV": 0.5, "tensile_surface_stress_averaged_over_directions_N_per_m": 1.2, "outer_atoms_move_out_from_slab_middle_A": {"O": 0.01}}, "structure": {"cell": {"a": 11.044, "b": 7.638, "c": 5.625}, "sites": [["Sr", "4c", 0.0394, 0.25, 0.0378], ["Ta", "8d", 0.1426, 0.5043, 0.5354], ["O", "4c", 0.1461, 0.25, 0.4695], ["O", "4c", 0.3702, 0.25, 0.1384], ["O", "8d", 0.0242, 0.5337, 0.2819], ["O", "8d", 0.2134, 0.0489, 0.859]], "relaxed_in": "r²SCAN", "starting_structure": "a measured one from the Crystallography Open Database", "slab": {"atoms": 180, "thickness_A": 19.7, "surface_cell": {"a": 7.64, "b": 15.76, "gamma": 90.0}}}, "ground_state": {"method": "r²SCAN", "program": "dft", "energy_above_hull_meV_per_atom": 0, "magnetic_order": "none"}, "run_times": {"this_property": ["The learned potential PET-OMat, first guess at the structure, which DFT may not use (36 atoms): 13 s on 4 vCPUs (AMD EPYC).", "The learned potential PET-OMat, screening and relaxations of candidate slabs, 4 runs: from 2.6 min (at most 128 atoms, 1 face) to 15 min (at most 128 atoms, 11 faces) on 16 vCPUs (AMD EPYC), summing to 36 min.", "r²SCAN relaxation in a fixed cell, 6 runs (cell with vacuum): from 12 s (36 atoms, 9 k-points, 6 steps) to 3.0 min (180 atoms, 6 k-points, 7 steps) on 16 vCPUs, summing to 7.7 min.", "r²SCAN single point, 8 runs (cell with vacuum): from 13 s (36 atoms, 12 k-points) to 1.7 min (180 atoms, 6 k-points) on 16 vCPUs, summing to 5.5 min.", "r²SCAN single point, 4 runs (36 atoms): from 13 s (36 k-points) to 18 s (32 k-points) on 4 vCPUs, summing to 65 s.", "r²SCAN single point with band energies, 3 runs (cell with vacuum): from 45 s (72 atoms, 12 k-points, bands at 22 k-points) to 3.9 min (180 atoms, 6 k-points, bands at 14 k-points) on 16 vCPUs, summing to 7.1 min.", "r²SCAN single point with band energies (36 atoms, 18 k-points, bands at 1 k-point): 11 s on 4 vCPUs (AMD EPYC).", "HSE06 single point (36 atoms, 18 k-points): 26 s on 16 vCPUs (AMD EPYC).", "HSE06 single point (108 atoms, 2 k-points, cell with vacuum): 63 min on 32 vCPUs (AMD EPYC).", "HSE06 single point, 2 runs (6 k-points, cell with vacuum): 3.7 min (36 atoms) and 29 min (72 atoms) on 16 vCPUs (AMD EPYC).", "Together these used 57 vCPU-hours.", "These runs were for 3 cuts of its faces together."]}}